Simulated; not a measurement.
{"formula": "LaYGa2O6", "space_group": "Pmc2_1", "property": "dielectric response", "method": {"name": "r²SCAN perturbation theory, at 0 K", "program": "dft", "known_error": "In our tests against measurements, in r²SCAN, electronic permittivities of main-group and closed-shell compounds were typically 4% too high (65 crystals), and static ones from 20 to 40 were 16% off (20, mostly measured at room temperature)."}, "notes": ["The indices and the reflectance, at normal incidence, hold well below the gap and above the vibrations, and the polarisability is by Clausius and Mossotti's relation. A single permittivity is a mean over directions, and the single index and the reflectance follow from the mean electronic permittivity. The principal indices are listed lowest first, and the birefringence is their spread.", "Tensors have x along a and y in the plane of a and b, and a Born tensor is that of the atom at its site's listed position, with a row for each direction of the field. An element's sites are numbered in the structure's order.", "The listed frequencies are harmonic, at Γ and transverse, with each degenerate set given once. Stability away from Γ wasn't calculated.", "The static permittivity is for a cell that keeps its shape, so it leaves out any part from a piezoelectric strain.", "The remaining notes are on the crystal's structure and ground state.", "The gap in r²SCAN is typically 20 to 30% too narrow, by our tests."], "structure": {"cell": {"a": 7.711, "b": 5.383, "c": 5.522}, "sites": [["La", "2a", 0, 0.2398, 0], ["Y", "2b", 0.5, 0.2626, 0.1002], ["Ga", "4c", 0.2577, 0.2471, 0.5421], ["O", "2a", 0, 0.32, 0.5513], ["O", "2b", 0.5, 0.1486, 0.5058], ["O", "4c", 0.2153, 0.0468, 0.243], ["O", "4c", 0.3063, 0.4565, 0.8335]], "relaxed_in": "r²SCAN", "starting_structure": "a calculated one from the Open Quantum Materials Database"}, "values": {"static_permittivity": 22.3, "electronic_permittivity": 4.4, "ionic_permittivity": 17.9, "refractive_index": 2.1, "principal_refractive_indices": [2.086, 2.099, 2.11], "birefringence": 0.024, "reflectance_below_the_gap": 0.126, "electronic_polarisability_Å3_per_formula_unit": 14.5, "static_permittivity_tensor": [[23.1, 0, 0], [0, 22.4, 0], [0, 0, 21.5]], "electronic_permittivity_tensor": [[4.35, 0, 0], [0, 4.45, 0], [0, 0, 4.4]], "born_charges_e": [{"site": "La", "mean": 4.18, "tensor": [[3.95, 0, 0], [0, 4.37, -0.36], [0, -0.15, 4.2]]}, {"site": "Y", "mean": 3.91, "tensor": [[3.88, 0, 0], [0, 3.99, -0.16], [0, -0.05, 3.87]]}, {"site": "Ga", "mean": 3.34, "tensor": [[3.35, 0.09, -0.02], [0.05, 3.32, 0.08], [-0.11, 0.1, 3.35]]}, {"site": "O1", "mean": -2.54, "tensor": [[-2.61, 0, 0], [0, -2.7, 0.25], [0, 0.19, -2.31]]}, {"site": "O2", "mean": -2.42, "tensor": [[-2.7, 0, 0], [0, -2.4, 0.33], [0, 0.31, -2.14]]}, {"site": "O3", "mean": -2.48, "tensor": [[-2.37, -0.01, -0.19], [-0.02, -2.49, -0.13], [-0.14, -0.13, -2.58]]}, {"site": "O4", "mean": -2.42, "tensor": [[-2.24, -0.12, -0.09], [-0.14, -2.46, -0.16], [-0.07, -0.21, -2.58]]}], "infrared_active_frequencies_cm-1": [113, 123, 127, 128, 161, 162, 168, 173, 185, 190, 191, 221, 221, 224, 244, 262, 267, 282, 286, 286, 296, 307, 316, 323, 326, 348, 355, 367, 370, 378, 393, 395, 420, 435, 479, 502, 526, 530, 540, 549, 566, 589, 656, 657], "permittivity_that_each_adds": [0.42, 0.14, 0.03, 0.02, 0.06, 0.07, 2.38, 1.27, 0.91, 0.37, 0.84, 0.29, 0.01, 0.32, 0.38, 1.79, 0.14, 1.78, 2.57, 0.25, 0.33, 0.46, 0.31, 0.12, 0.6, 0.16, 0.62, 0.0, 0.0, 0.87, 0.07, 0.0, 0.06, 0.0, 0.02, 0.0, 0.01, 0.04, 0.08, 0.0, 0.03, 0.03, 0.03, 0.0], "other_optical_frequencies_cm-1": [101, 157, 168, 189, 253, 292, 318, 369, 371, 465, 542, 561, 693], "highest_polar_longitudinal_frequency_cm-1": 680}, "ground_state": {"method": "r²SCAN", "program": "dft", "energy_above_hull_meV_per_atom": 37, "magnetic_order": "none"}, "notes_on_the_results": {"notes": ["Of the 17.9 that the ions add to the mean permittivity, 2.57 comes from the vibration at 286 cm⁻¹ (kinetic energy 75% O and 25% Ga), 2.38 from that at 168 cm⁻¹ (44% O, 26% La and 25% Ga) and 1.79 from that at 262 cm⁻¹ (53% Ga and 47% O). The lowest vibration that adds 0.1 or more is at 113 cm⁻¹ (63% La and 24% Y), and adds 0.42. The polar vibrations' mean frequency, weighted by what each adds and taken over inverse squares, is 219 cm⁻¹.", "The lowest optical vibration's kinetic energy is 59% La and 25% Y, and the highest one's 99% O."]}, "run_times": {"this_property": ["r²SCAN DFPT Γ-point phonons, permittivity and Born charges with their ground state (20 atoms, 36 k-points, further k-points of its own for the field's response): 42 s on 16 vCPUs (AMD EPYC)."]}}